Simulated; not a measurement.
{"formula": "Np2CmO6", "space_group": "C2", "property": "Bader charges", "method": {"name": "r²SCAN+U (U = 1 eV on Np), with Bader's analysis of the density", "program": "our DFT code", "known_error": "In our tests on over 100 crystals, our DFT code's and VASP's mean charges of an element differed by 0.01 e in the median, and by about 0.3 e at most, in perchlorates, where our DFT code's match a calculation with all the electrons."}, "notes": ["Sites are numbered by element in the order of the structure's list, and are given only where an element's atoms differ by 0.05 e or more.", "A Bader charge is not an oxidation state: in a salt it's usually smaller, and in an alloy it also counts how the atoms share the space.", "Our own script averages the atoms' charges, and gives any maximum of the density on a bond between two like atoms of a non-metal or metalloid to those atoms.", "The values leave out spin–orbit coupling.", "The remaining notes are on the crystal's structure and ground state.", "Nearly all the compounds of Cm from which the hull is built are copies of like elements' compounds, so a missing competing phase is likelier than usual.", "The ground state's moments on neptunium are the spins alone, without the orbital moments that spin–orbit coupling brings. The real moments on neptunium, and their order, may be quite different, or they may vanish.", "The ground state's two gaps alone don't show whether spin–orbit coupling has inverted the bands.", "With spin–orbit coupling a gap in r²SCAN+U is usually too narrow, unless the bands are inverted, so it needn't be nearer the real one than the gap without.", "r²SCAN+U can choose the wrong magnetic order, or give one to a crystal that really has none.", "With a U, an order of the f orbitals can distort a crystal far more than it really does."], "caution": "The crystal's structure or ground state is in some doubt; see the notes after the results.", "values": {"mean_charges_e": {"Np": 2.65, "Cm": 2.17, "O": -1.24}, "charges_of_unlike_sites_e": {"Np1": 2.57, "Np2": 2.72, "O1": -1.18, "O2": -1.24, "O3": -1.26, "O4": -1.27, "O5": -1.2, "O6": -1.31}, "mean_basin_volumes_Å3": {"Np": 15.1, "Cm": 16.5, "O": 12.4}}, "structure": {"cell": {"a": 19.46, "b": 3.926, "c": 6.758, "beta": 110.25}, "sites": [["Np", "4c", 0.0824, 0, 0.4185], ["Np", "4c", 0.0832, 0.4978, 0.9115], ["Cm", "4c", 0.2499, 0, 0.2586], ["O", "4c", 0.033, 0.5035, 0.2021], ["O", "4c", 0.0452, 0.9941, 0.7115], ["O", "4c", 0.1141, 0.0149, 0.117], ["O", "4c", 0.116, 0.4913, 0.6129], ["O", "4c", 0.1961, 0.5085, 0.0246], ["O", "4c", 0.2048, 0.9955, 0.5441]], "relaxed_in": "r²SCAN+U (U = 1 eV on Np)", "starting_structure": "a guess, made by putting other elements into another crystal's structure, with its cell estimated from like compounds, by learned potentials and a fit to DFT's volumes"}, "ground_state": {"method": "r²SCAN+U", "program": "our DFT code", "energy_above_hull_meV_per_atom": 17, "magnetic_order": "ferromagnetic"}, "notes_on_the_results": {"notes": ["The remaining notes are on the crystal's structure and ground state.", "The crystal's relaxation began in space group P-3m1 with 9 atoms in the primitive cell, and didn't keep that symmetry.", "The electrons with a U may settle in several states, and the search for others didn't end, so a lower one may have been missed."]}, "run_times": {"this_property": ["Our DFT code, r²SCAN+U single point with Bader charges (36 atoms, 384 k-points, spin-polarised): 34 min on 32 vCPUs (Intel Xeon)."]}}